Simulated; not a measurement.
{"material": "amorphous SiO₂/largely crystalline HfO₂ with an oxide layer of 50% Gd and 50% Ho", "family": "dipole layers between amorphous silica and largely crystalline hafnia", "design": {"dopant": "Ho", "codopant": "Gd", "share": 50}, "added_cations_1e14_per_cm2": {"Gd": 3.63, "Ho": 3.63}, "method": "Learned potentials made this structure. NEP89 quenched the two films, and PET-MAD relaxed them, and then, with every mass set to 25 u, melted the middle of the stack at 5000 K, held it at 3200 K for 4.5 ps, cooled it to 1400 K in 9 ps and then to 100 K, and relaxed it. r²SCAN in VASP at 420 eV (PAW, Γ point, dipole correction) then relaxed it for up to 12 steps, towards 0.12 eV/Å. Atoms tagged 0 stayed where the potentials put them, and those tagged 2 moved as one body. A threshold shift is the vacuum step of a blank, which is the same stack with a layer of HfO₂, less this stack's. The learned potential is poor for open 4f shells, so it melted Y in place of Gd, and only the DFT relaxation tells the two apart. There Gd is trivalent, with its 4f electrons held in the core, so their levels are left out of the gap. The learned potential is poor for open 4f shells, so it melted Y in place of Ho, and only the DFT relaxation tells the two apart. There Ho is trivalent, with its 4f electrons held in the core, so their levels are left out of the gap. Our DFT code has no PAW file of Eu, Gd or Yb with 4f in the core, so VASP calculated these cells. The undoped ones are our DFT code's.", "check_against_measurements": "This method missed its check: for six elements, differences between mean shifts were 0.32 V off, where 0.25 was allowed and predicting no change gives 0.44. That supports a large change's direction, and not its size. The other quantities are unchecked. Measured with Gd alone, in other stacks: about −0.35 V from a cap of unknown dose, though +0.11 V without the gate's silicon overlayer (Caraveo-Frescas et al., Applied Physics Letters, 2012). No measured shift was compared for Ho.", "limits": "There is no silicon channel, gate metal or fixed charge, and the layer was put at the interface by hand. The potentials have no explicit long-range electrostatics. PET-MAD's energies favour large dipoles more than r²SCAN's do, so it probably exaggerates differences between layers. The slab's free faces can set its gap. The melt's height is fixed by an assumed volume for each oxide, which the added thickness mostly repeats.", "note": "This is one small glass. Its step scatters from glass to glass by 0.6 to 1.2 V, depending on the layer, so only the mean of many is a prediction. A state's shares are of its weight inside VASP's PAW spheres, and another division would give other shares.", "caution": "Some of these results are doubtful; see the notes after them.", "zero_of_the_shifts": "The blank only adds HfO₂ to HfO₂, which should shift nothing, yet its vacuum step lies 0.26 ± 0.05 V from that of the stack with no layer, for an unknown cause. So the zero of these shifts is unsure by about that much, and those from the blank were mostly more negative than the measured ones.", "threshold_shift_of_all_cells_V": {"mean": -0.358, "standard_error": 0.07, "cells": 127, "mean_from_the_stack_with_no_layer": -0.099}, "r2SCAN": {"vacuum_step_hafnia_less_silica_eV": -1.292, "slab_gap_eV": 3.864, "highest_filled_state_shares": {"O": 0.91, "Si": 0.0, "Hf": 0.05, "Gd": 0.03, "Ho": 0.01}, "lowest_empty_state_shares": {"O": 0.14, "Si": 0.0, "Hf": 0.8, "Gd": 0.05, "Ho": 0.01}, "threshold_shift_V": 0.265, "largest_force_left_eV_per_angstrom": 0.519, "dopants": {"Gd": {"effective_coordination_number": 4.43, "oxygen_bond_angstrom": 2.245, "share_of_its_oxygens_on_Si": 0.37, "share_of_its_oxygens_on_Hf": 0.74}, "Ho": {"effective_coordination_number": 4.7, "oxygen_bond_angstrom": 2.219, "share_of_its_oxygens_on_Si": 0.32, "share_of_its_oxygens_on_Hf": 0.84}}, "Si_O_Si_bridges": 39, "oxygens_on_one_Si": 18, "O_O_bonds": 0}, "structure_from_the_learned_potentials": {"cell_angstrom": [10.5, 10.5, 29.0], "elements": "O Si O Si O O O O O O Si O Si O O O O Si O Si O O O Si O O Si O O O O Si Si Si O O Si O Si O O O O O O O Si Si Si O Si O Si Si O Si O O O O Si O Si Si O O O O O O Si O O Hf O O O O O O O Hf O O Hf O O Hf Hf Hf Hf O O O O O Hf O O O O O Hf O Hf Hf Hf O Hf O Hf Hf O O O Hf O Hf Hf O O O O Hf O O O O O O Hf O O Hf O O Hf O O Hf Hf O O O O Gd O Ho O Ho O O Ho O O O O Gd Gd O Ho Gd O O", "tags": "10001100010110110101101110011001111100011100111000100111100001000000010011211212221112221112221121211221212112211211211221221222211222112112221111111111111111111111", "positions_angstrom": [[2.145, 1.517, 15.524], [8.499, 0.38, 6.319], [6.005, 5.307, 7.911], [9.253, 5.872, 6.854], [6.406, 1.821, 12.03], [6.949, 3.472, 9.757], [2.183, 1.842, 8.1], [8.112, 10.235, 7.762], [0.698, 2.908, 6.179], [6.385, 8.939, 9.232], [9.8, 2.844, 7.026], [0.115, 6.366, 10.241], [0.954, 1.901, 9.227], [5.594, 0.103, 7.292], [4.392, 1.624, 16.569], [8.797, 2.199, 10.971], [1.512, 9.627, 7.768], [6.648, 7.981, 10.506], [10.091, 1.973, 8.363], [9.5, 7.31, 9.621], [4.633, 4.418, 9.915], [7.318, 10.379, 5.307], [6.751, 0.948, 9.643], [5.05, 5.405, 11.182], [9.466, 10.046, 11.916], [7.854, 5.862, 6.022], [1.434, 7.113, 6.004], [0.808, 0.596, 10.127], [2.846, 8.395, 9.725], [1.994, 0.681, 5.739], [9.397, 4.352, 7.392], [0.129, 9.814, 10.831], [3.077, 2.522, 16.424], [3.344, 5.438, 16.495], [1.378, 9.217, 11.681], [3.746, 0.076, 11.132], [5.011, 2.874, 6.104], [5.503, 6.865, 5.804], [4.252, 7.87, 5.811], [8.116, 7.245, 10.515], [3.698, 8.363, 12.31], [0.793, 3.135, 10.384], [9.069, 6.907, 8.117], [4.816, 9.271, 5.096], [10.048, 8.84, 9.678], [5.478, 6.863, 10.563], [6.564, 5.616, 16.53], [2.5, 8.381, 8.16], [2.096, 2.129, 6.495], [8.59, 2.023, 6.296], [2.928, 9.211, 11.153], [5.71, 4.23, 5.523], [5.738, 3.947, 8.787], [10.108, 2.866, 11.601], [9.775, 4.335, 12.268], [7.192, 2.127, 10.67], [0.345, 2.025, 12.738], [1.685, 7.072, 7.624], [0.053, 6.23, 5.886], [9.991, 10.393, 6.013], [1.025, 9.971, 6.238], [6.233, 4.978, 12.18], [6.66, 10.376, 8.474], [6.28, 5.552, 6.31], [3.852, 8.416, 7.278], [5.303, 1.534, 5.222], [3.381, 3.003, 6.07], [5.571, 2.79, 7.648], [1.128, 8.597, 5.41], [3.034, 4.0, 15.761], [5.718, 0.02, 5.669], [2.946, 6.941, 5.319], [1.116, 10.365, 20.194], [5.884, 8.596, 15.515], [6.445, 9.15, 22.085], [7.284, 2.105, 18.134], [6.772, 9.802, 17.071], [6.442, 3.903, 22.086], [7.01, 4.961, 17.974], [8.195, 3.577, 23.897], [8.194, 8.828, 23.898], [4.692, 5.017, 22.38], [4.78, 7.298, 19.323], [4.994, 0.01, 20.077], [10.006, 1.089, 19.809], [9.943, 9.151, 22.081], [1.201, 1.135, 23.844], [8.193, 10.266, 22.371], [3.498, 6.882, 13.561], [2.948, 1.383, 19.7], [8.484, 3.488, 17.294], [9.946, 1.176, 21.89], [4.695, 1.135, 23.844], [2.941, 3.904, 22.087], [8.213, 5.088, 20.302], [9.795, 2.694, 18.644], [4.695, 10.265, 22.372], [2.786, 10.492, 18.237], [1.192, 3.575, 23.904], [5.34, 7.114, 14.259], [7.466, 4.643, 15.54], [6.444, 6.427, 21.895], [2.943, 7.681, 23.476], [1.662, 9.306, 16.156], [2.943, 2.428, 23.471], [8.456, 8.96, 13.21], [9.944, 2.43, 23.472], [2.738, 6.608, 15.567], [6.46, 5.916, 19.786], [1.189, 8.828, 23.898], [1.194, 5.015, 22.379], [1.12, 9.23, 18.226], [6.994, 7.147, 16.434], [2.946, 1.181, 21.884], [8.107, 0.354, 20.211], [3.053, 6.406, 19.771], [4.689, 3.575, 23.9], [0.99, 3.904, 18.723], [3.45, 10.293, 16.248], [9.947, 3.9, 22.085], [8.187, 1.138, 23.842], [1.256, 2.425, 20.116], [1.2, 6.387, 23.848], [1.192, 10.267, 22.371], [7.593, 7.534, 19.386], [2.948, 6.431, 21.892], [2.942, 9.155, 22.089], [9.943, 6.427, 21.894], [8.195, 6.387, 23.85], [9.974, 4.951, 17.778], [6.278, 1.59, 19.83], [6.442, 1.177, 21.886], [4.695, 8.824, 23.898], [6.444, 7.679, 23.476], [1.434, 6.697, 13.372], [8.921, 7.124, 13.782], [9.944, 7.683, 23.474], [4.645, 5.088, 20.335], [10.036, 10.489, 18.085], [6.442, 2.43, 23.47], [8.196, 5.017, 22.377], [4.694, 6.384, 23.854], [4.582, 2.51, 19.717], [2.401, 2.672, 17.91], [9.77, 9.653, 14.754], [1.207, 5.424, 11.666], [10.332, 7.804, 17.424], [9.701, 6.628, 19.366], [2.625, 5.399, 17.968], [0.288, 1.142, 14.583], [1.208, 5.205, 20.197], [9.222, 2.168, 15.862], [8.511, 0.13, 16.509], [6.74, 8.875, 11.888], [4.499, 8.76, 16.968], [4.951, 5.467, 16.57], [4.446, 9.891, 14.556], [5.334, 10.496, 12.593], [0.443, 7.656, 15.324], [1.577, 7.737, 19.464], [7.939, 5.217, 13.365], [5.988, 8.941, 18.835], [7.128, 9.833, 14.379], [3.61, 5.528, 12.028]]}, "structure_after_r2SCAN": {"cell_angstrom": [10.5, 10.5, 29.0], "elements": "O Si O Si O O O O O O Si O Si O O O O Si O Si O O O Si O O Si O O O O Si Si Si O O Si O Si O O O O O O O Si Si Si O Si O Si Si O Si O O O O Si O Si Si O O O O O O Si O O Hf O O O O O O O Hf O O Hf O O Hf Hf Hf Hf O O O O O Hf O O O O O Hf O Hf Hf Hf O Hf O Hf Hf O O O Hf O Hf Hf O O O O Hf O O O O O O Hf O O Hf O O Hf O O Hf Hf O O O O Gd O Ho O Ho O O Ho O O O O Gd Gd O Ho Gd O O", "tags": "10001100010110110101101110011001111100011100111000100111100001000000010011211212221112221112221121211221212112211211211221221222211222112112221111111111111111111111", "positions_angstrom": [[2.074, 0.514, 15.192], [8.499, 0.38, 6.319], [6.005, 5.307, 7.911], [9.253, 5.872, 6.854], [6.449, 1.707, 12.069], [6.938, 3.408, 9.731], [2.183, 1.842, 8.1], [8.112, 10.235, 7.762], [0.698, 2.908, 6.179], [6.384, 8.9, 9.167], [9.8, 2.844, 7.026], [0.166, 6.394, 10.21], [0.957, 1.892, 9.216], [5.594, 0.103, 7.292], [4.459, 0.679, 15.74], [8.795, 2.172, 10.972], [1.512, 9.627, 7.768], [6.628, 7.952, 10.446], [10.091, 1.973, 8.363], [9.532, 7.325, 9.616], [4.565, 4.376, 9.827], [7.318, 10.379, 5.307], [6.745, 0.905, 9.667], [5.051, 5.311, 11.109], [9.588, 10.023, 12.067], [7.854, 5.862, 6.022], [1.434, 7.113, 6.004], [0.835, 0.597, 10.138], [2.817, 8.425, 9.705], [1.994, 0.681, 5.739], [9.397, 4.352, 7.392], [0.188, 9.823, 10.872], [3.113, 1.564, 15.907], [3.483, 4.44, 16.079], [1.444, 9.259, 11.743], [3.828, -0.036, 11.296], [5.011, 2.874, 6.104], [5.503, 6.865, 5.804], [4.252, 7.87, 5.811], [8.165, 7.322, 10.554], [3.728, 8.043, 12.089], [0.795, 3.14, 10.327], [9.069, 6.907, 8.117], [4.816, 9.271, 5.096], [10.069, 8.864, 9.732], [5.553, 6.755, 10.494], [6.642, 4.693, 16.27], [2.5, 8.381, 8.16], [2.096, 2.129, 6.495], [8.59, 2.023, 6.296], [2.993, 9.105, 11.183], [5.71, 4.23, 5.523], [5.738, 3.947, 8.787], [10.115, 2.881, 11.554], [9.792, 4.356, 12.175], [7.18, 2.088, 10.688], [0.397, 2.063, 12.665], [1.685, 7.072, 7.624], [0.053, 6.23, 5.886], [9.991, 10.393, 6.013], [1.025, 9.971, 6.238], [6.261, 4.685, 11.925], [6.66, 10.376, 8.474], [6.28, 5.552, 6.31], [3.852, 8.416, 7.278], [5.303, 1.534, 5.222], [3.381, 3.003, 6.07], [5.571, 2.79, 7.648], [1.128, 8.597, 5.41], [2.981, 3.062, 15.31], [5.718, 0.02, 5.669], [2.946, 6.941, 5.319], [1.299, 9.317, 19.9], [6.126, 7.834, 15.387], [6.691, 8.049, 21.735], [7.598, 1.136, 17.832], [7.111, 8.853, 16.946], [6.688, 2.802, 21.736], [7.128, 3.934, 17.65], [8.441, 2.476, 23.547], [8.44, 7.728, 23.548], [4.938, 3.917, 22.03], [5.064, 6.138, 18.91], [5.218, -1.052, 19.778], [10.269, 0.131, 19.479], [10.189, 8.05, 21.732], [1.447, 0.034, 23.495], [8.439, 9.165, 22.022], [3.7, 6.756, 13.593], [3.24, 0.382, 19.409], [8.735, 2.669, 17.05], [10.192, 0.076, 21.541], [4.941, 0.034, 23.494], [3.187, 2.803, 21.737], [8.44, 3.907, 19.951], [10.057, 1.737, 18.296], [4.941, 9.164, 22.023], [2.968, 9.541, 17.975], [1.438, 2.474, 23.555], [5.663, 6.388, 14.039], [7.69, 3.986, 15.232], [6.69, 5.326, 21.545], [3.189, 6.58, 23.126], [1.807, 8.263, 16.005], [3.189, 1.327, 23.122], [8.43, 8.662, 13.049], [10.19, 1.33, 23.123], [2.994, 5.726, 15.281], [6.698, 4.794, 19.485], [1.435, 7.727, 23.549], [1.44, 3.915, 22.029], [1.298, 8.21, 18.039], [6.906, 6.267, 16.452], [3.192, 0.08, 21.534], [8.362, -0.692, 19.866], [3.32, 5.318, 19.408], [4.935, 2.474, 23.55], [1.271, 2.882, 18.34], [3.48, 9.328, 16.032], [10.193, 2.799, 21.736], [8.432, 0.037, 23.492], [1.536, 1.395, 19.725], [1.446, 5.287, 23.498], [1.438, 9.166, 22.021], [7.903, 6.384, 19.225], [3.194, 5.33, 21.542], [3.188, 8.055, 21.74], [10.189, 5.326, 21.545], [8.441, 5.286, 23.5], [10.232, 4.018, 17.491], [6.563, 0.484, 19.482], [6.688, 0.077, 21.536], [4.941, 7.724, 23.548], [6.69, 6.578, 23.127], [1.562, 6.581, 13.324], [8.766, 6.832, 13.648], [10.19, 6.582, 23.124], [4.881, 3.989, 20.009], [10.298, 9.584, 17.784], [6.688, 1.329, 23.12], [8.442, 3.916, 22.027], [4.94, 5.284, 23.504], [4.889, 1.435, 19.317], [2.698, 1.674, 17.491], [9.8, 9.099, 14.608], [1.338, 5.368, 11.575], [10.436, 6.88, 17.36], [9.958, 5.562, 19.139], [2.846, 4.365, 17.604], [0.252, 0.56, 14.067], [1.484, 4.128, 19.854], [9.362, 1.487, 15.544], [8.689, -0.475, 16.393], [6.682, 8.868, 11.816], [4.741, 7.991, 16.798], [5.091, 4.3, 16.119], [4.409, 8.664, 14.381], [5.356, 10.428, 12.818], [0.246, 7.005, 15.093], [1.942, 6.718, 19.189], [7.814, 4.933, 13.226], [6.344, 7.826, 18.626], [7.133, 9.389, 14.33], [3.683, 5.421, 12.004]]}, "notes_on_the_results": {"known_limit": "Where our DFT code holds a lanthanide's 4f shell in the core, it uses pslibrary's PAW files with an added f projector. That projector was set by agreement with VASP, so a repeat in VASP isn't wholly independent. "}, "run_times": ["melt and quench of 2 cells with the learned potential PET-MAD, 64 runs (164 atoms): 2,110 to 5,670 s each on 4 vCPUs (AMD EPYC, Intel Xeon).", "r²SCAN relaxation in VASP, 128 runs (164 atoms): 1,532 to 10,243 s each on 16 vCPUs (AMD EPYC, Intel Xeon).", "HSE06 single point in VASP, 4 runs (164 atoms): 1,679 to 2,540 s each on 16 vCPUs (AMD EPYC, Intel Xeon)."]}